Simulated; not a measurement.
{"film": "amorphous In–Ga oxide (In:Ga = 2:1)", "defect": "one added H", "method": "Plane-wave PAW DFT in VASP 6.6.1, with the potentials In_d, Ga_d_GW, Zn, O and H, at 450 eV, in a periodic amorphous cell of about 72 metal atoms, made self-consistent at the one k-point (¼, ¼, ¼). Each run begins with a rough one in PBEsol, which in a charged cell gives a BRMIX warning, as it starts from neutral atoms. Every run is a single point at a structure that r²SCAN relaxed in our DFT code, in a cell that a learned potential had quenched. A defect's structure is a minimum from a search about one site. It needn't be the lowest there, nor its charge the stable one. The cell has one defect for about 100 O, and a uniform background cancels any charge. Its O are matched to the perfect film's by the least movement, which also names any vacant site, and a distance from the defect is from the nearest of that site and its H. r²SCAN and LAK are meta-GGAs, and HSE06 is a screened hybrid. A quadrupole coupling, as NMR sees it, is C_Q = eQV_zz/h, where V_zz is the largest principal value in size of the electric field gradient at the nucleus, with the atoms at rest and no spin. η is that tensor's asymmetry, from 0 to 1, and near 1 the sign of C_Q means little. Q is 2.85783 for ²H, −25.58 for ¹⁷O, 772 for ¹¹⁵In, 107 for ⁷¹Ga and 122 for ⁶⁷Zn, in mb (Pyykkö, Mol. Phys. 116, 1328, 2018), the last good to 8%. The cores are frozen, so their polarisation is left out. The atoms described are any H, any hydroxyl's O, the nearest metal to any H on metal and, where electrons are trapped, the nearby metal or pair of metals whose spheres gain most s electrons in r²SCAN. Beside an H, those must also match the metals that hold the electrons in our DFT code. If that leaves no O or no metal, the most changed one is added, which is that within 4 Å whose 1s level the defect moves most, up or down. In, Ga and Zn count as bonded to O within 2.65, 2.35 and 2.5 Å, and to H within 2.45, 2.2 and 2.25, and H to O within 1.3.", "film's_making": "The film is modelled by 8 cubic, periodic and stoichiometric cells of 180 atoms, with no surface and no hydrogen of their own. A learned potential cooled each from a melt, at 10 K/ps from 1,900 to 700 K, at no pressure. r²SCAN relaxed the cells to zero pressure, though a cube keeps a shear stress of about 1 GPa, and aged them: it put a vacancy (neutral, and +2) or a proton at each O, or a hydride beside each metal atom, relaxed, undid that and relaxed again, and kept any form that was over 0.04 eV lower with no O–O or metal–metal bond. A wider search can still find lower ones. A sputtered or ALD film isn't made so, and its structure may differ.", "known_errors": "Against PySCF's r²SCAN with all electrons in 11 small molecules, the gradients at In, Ga and Zn were on average 10 to 12% too small with the usual potentials, and 2 to 4% with semicore ones, which free the next s and p shells. With either they were about 4% too small at O, and 3% too large at H. In four cells of amorphous InGaZnO₄, semicore potentials raised In's by 10%, Ga's by 9% and Zn's by 4%. No value here is corrected for that. In five defects' cells with the usual potentials, a cutoff of 600 eV or four k-points moved an element's in r²SCAN by under 1% on average. No larger cell was tried, and no second code has repeated a film.", "lab_check": "Against seven measured couplings of Zn, Ga and O in crystalline oxides and hydroxides, r²SCAN's median miss was 20%, which misses our bar of 15%, LAK's 20% and HSE06's 18%. r²SCAN's were 20 to 26% too small at three Ga, 43% at the one Zn, and up to 17% too large at three O. With semicore potentials, which we tried afterwards, its median miss was 18%. We found none at In or H, or in a film.", "series": "Quadrupole couplings: added H atoms in amorphous In–Ga oxide (In:Ga = 2:1)", "cell": {"name": "cell 6, site 120", "atoms_with_no_defect": "In48 Ga24 O108", "side_Å": 13.28, "film's_density_g/cm³": 6.44}, "charge": "−1", "hydrogen_is": "a hydroxyl", "atoms_within_4_Å_of_the_defect_or_described_below,_by_their_numbers_in_this_cell,_xyz_in_Å": "H 180: 0.00 0.00 0.00; O 176: 0.54 -0.74 0.32; O 120: -1.63 0.92 0.90; In 39: 0.67 -2.55 -0.82; In 26: -0.86 -0.03 2.69; O 119: 1.11 0.86 2.62; O 177: 1.54 2.41 -0.87; In 22: 2.83 -0.52 0.89; In 23: 1.65 2.24 1.20; O 84: -0.90 -2.19 -2.09; O 136: 2.01 0.31 -2.44; In 42: -2.07 -0.50 -2.41; Ga 71: -3.39 0.25 0.74; O 124: 2.39 -2.58 0.44; O 91: -0.41 -3.49 0.72; In 27: -1.80 3.00 0.86; O 97: -3.48 -0.90 -0.78; O 166: -2.76 -1.07 2.23; O 141: -2.56 1.48 -2.39; O 127: -0.36 -2.10 3.23; O 114: 0.07 3.46 1.79", "about_this_form": ["A wider search in r²SCAN has since found a lower form at this site and charge.", "Its H is bonded as at charge +1, and metals nearby trap the two further electrons. Except in Ga-rich films with no In, such forms nearly always lie over their site's form at +1 in HSE06, even with the Fermi level at the conduction edge.", "The film doesn't go back once this defect is undone, so its changes include a lasting rearrangement."], "nuclei": [{"nucleus": "²H of atom 180", "is": "a hydroxyl's H", "neighbours_(and_how_many_O_each_metal_has)": "nearest O at 0.968 and 2.08 Å; its O has In at 2.15 Å (5 O), In at 2.38 Å (4 O)", "C_Q_MHz": {"r²SCAN": 0.293, "LAK": 0.293, "HSE06": 0.295}, "η": {"r²SCAN": 0.07, "LAK": 0.07, "HSE06": 0.07}}, {"nucleus": "¹⁷O of atom 176", "is": "a hydroxyl's O", "neighbours_(and_how_many_O_each_metal_has)": "In at 2.15 Å (5 O), In at 2.38 Å (4 O); H at 0.968 Å", "from_the_defect_Å": 0.97, "in_the_perfect_film": "Ga at 2.11 Å (5 O), Ga at 2.12 Å (5 O), In at 2.12 Å (6 O), In at 2.21 Å (5 O)", "moved_from_there_Å": 3.6, "in_the_perfect_film_in_r²SCAN": {"C_Q_MHz": -2.77, "η": 0.83}, "C_Q_MHz": {"r²SCAN": -6.45, "LAK": -6.64, "HSE06": -6.55}, "η": {"r²SCAN": 0.47, "LAK": 0.43, "HSE06": 0.51}}, {"nucleus": "¹¹⁵In of atom 22", "is": "a metal with a share of the trapped electrons", "neighbours": "O at 2.15, 2.28, 2.38 and 2.41 Å; nearest metal In at 3.02 Å", "from_the_defect_Å": 3.02, "in_the_perfect_film": "O at 2.08, 2.12, 2.18, 2.20, 2.42 and 2.44 Å; nearest metal In at 3.28 Å", "moved_from_there_Å": 0.21, "s_electrons_gained_in_r²SCAN": 0.23, "in_the_perfect_film_in_r²SCAN": {"C_Q_MHz": 281, "η": 0.91}, "C_Q_MHz": {"r²SCAN": -354, "LAK": -366, "HSE06": -374}, "η": {"r²SCAN": 0.3, "LAK": 0.27, "HSE06": 0.3}}], "other_atoms_within_4_Å": {"columns": "the atom (and its neighbours), its distance from the defect in Å, C_Q in MHz in the perfect film in r²SCAN, the same here in r²SCAN, LAK and HSE06, and η here in r²SCAN", "rows": ["O 120 (In2Ga) 2.08 3.26 2.94 2.67 3.16 0.56", "In 39 (5 O) 2.76 231 -216 -214 -229 0.87", "In 26 (6 O) 2.82 143 167 166 176 0.13", "O 119 (In2Ga, was In3Ga) 2.98 2.16 5.72 5.37 5.91 0.40", "O 177 (In2Ga) 2.99 3.78 6.08 5.62 6.30 0.20", "In 23 (4 O, was 5 O) 3.03 236 247 244 258 0.67", "O 84 (In3) 3.15 5.84 5.51 5.09 5.78 0.31", "O 136 (In2Ga, was In3) 3.18 4.30 3.81 3.63 3.87 0.10", "In 42 (5 O) 3.22 265 -283 -281 -299 0.89", "Ga 71 (5 O) 3.48 -18.3 -18.0 -18.3 -18.8 0.51", "O 124 (In4) 3.54 -1.80 1.95 1.82 2.01 0.46", "O 91 (In4) 3.59 3.64 2.57 2.32 2.74 0.47", "In 27 (5 O) 3.60 -108 144 143 152 0.75", "O 97 (InGa2) 3.68 5.91 5.85 5.46 6.08 0.48", "O 166 (In3Ga) 3.71 1.23 1.35 1.16 1.52 0.64", "O 141 (In3) 3.80 4.31 4.33 3.88 4.63 0.72", "O 127 (In4) 3.87 1.89 1.49 1.50 1.51 0.83", "O 114 (In3) 3.89 5.94 5.24 4.86 5.50 0.60"]}, "run_times": ["r²SCAN ground state, with core levels and field gradients, in VASP, 2 runs (180 to 181 atoms): 545 to 628 s each on 16 vCPUs (Intel Xeon).", "LAK ground state, with core levels and field gradients, in VASP (181 atoms): 1,082 s on 16 vCPUs (AMD EPYC).", "HSE06 ground state, with core levels and field gradients, in VASP (181 atoms): 2,121 s on 16 vCPUs (Intel Xeon)."]}